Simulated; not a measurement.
{"formula": "BaSe", "space_group": "Fm-3m", "property": "the band gap in LAK, TASK, mTASK or HLE17, semilocal stand-ins for a hybrid", "method": {"name": "a meta-GGA made for gaps, starting from the crystal as relaxed in r²SCAN+rVV10", "program": "VASP 6.6.1", "settings": {"functional": "mTASK"}, "run_in": "mTASK", "in_general": "Each meta-GGA is self-consistent on the ground state's structure and magnetic order, without spin–orbit coupling. In our tests against measured gaps, mean errors for s–p semiconductors and wide-gap insulators were: TASK +0.1 and −0.5 eV, mTASK +0.4 and +0.5, LAK −0.2 and −2.4, HLE17 −0.3 and −1.7, and r²SCAN −0.6 and −2.5. All were low for oxides with empty d shells, and TASK averaged −0.7 in oxides and fluorides. VASP gives the levels, and our own scripts find the band edges. Any check in GPAW calls Libxc through a wrapper of our own for LAK and HLE17, and makes some of its PAW files afresh."}, "values": {"band_gap_in_mTASK_in_eV": 3.99, "excess_of_the_least_direct_gap_over_the_band_gap_in_mTASK_in_eV": 0.17}, "structure": {"cell": {"a": 6.608}, "sites": [["Ba", "4a", 0, 0, 0], ["Se", "4b", 0.5, 0.5, 0.5]], "relaxed_in": "r²SCAN+rVV10", "starting_structure": "a measured one from the Crystallography Open Database"}, "notes_on_the_results": {"notes": ["Band gap in mTASK, by VASP, on the structure that r²SCAN+rVV10 gave: 3.99 eV, indirect, from Γ to X. The least direct gap is 4.15 eV, at X.", "Band gap in r²SCAN+rVV10 itself, by our DFT code in the ground state: 2.31 eV, indirect, from Γ to X."]}, "run_times": {"this_calculation": ["VASP, mTASK ground state and band-edge search (2 atoms, 5×5×5 k-mesh): 34 s on 16 vCPUs (AMD EPYC)."]}}